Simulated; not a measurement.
{"formula": "Na2YSbSe4", "space_group": "P2/m", "property": "refractive index and optical absorption", "method": {"name": "r²SCAN+rVV10 by independent particles, moved to HSE06's gap, without excitons, local fields, phonons or spin–orbit coupling", "program": "dft", "known_error": "In our tests on 54 crystals with direct gaps over 1.2 eV, it missed the refractive index measured below the gap by 3% on average, while Abbe numbers were about a quarter too high, and absorption near the edge was often only half the measured."}, "notes": ["If p, d or f levels of Sb form a band edge, spin–orbit coupling mixes them, which can shrink the spread between polarisations.", "The onsets share the error of HSE06's gap. In our tests on 150 semiconductors to which it gave 1 to 4 eV, HSE06 missed the measured gap by 0.3 eV on average, and was up to about 1 eV too narrow in ionic ones.", "Coordinates of k are in the reciprocal axes of the conventional cell.", "The remaining notes are on the crystal's structure and ground state.", "The gap in r²SCAN+rVV10 is typically 20 to 30% too narrow, by our tests."], "caution": "Some of these results are doubtful; see the notes after them.", "values": {"refractive_index_at_long_wavelengths": 2.86, "electronic_permittivity": 8.18, "refractive_index_at_589_nm": 3.35, "refractive_index_at_589_nm_by_polarisation": {"nearly perpendicular to the ab plane": 3.0, "along b": 3.49, "at 7° from a": 3.54}, "birefringence_at_long_wavelengths": 0.284, "birefringence_at_589_nm": 0.545, "abbe_number": null, "onset_of_direct_absorption_at_1_per_μm_eV": 2.08, "onset_above_band_gap_eV": 0.37, "onset_of_direct_absorption_at_10_per_μm_eV": 2.64, "direct_absorption_at_589_nm_per_μm": 1.1, "efficiency_of_an_ideal_solar_cell_0.5_μm_thick_by_direct_absorption_percent": 16.6}, "structure": {"cell": {"a": 7.165, "b": 4.105, "c": 7.27, "beta": 108.95}, "sites": [["Na", "1a", 0, 0, 0], ["Na", "1e", 0.5, 0.5, 0], ["Y", "1f", 0, 0.5, 0.5], ["Sb", "1g", 0.5, 0, 0.5], ["Se", "2m", 0.244, 0, 0.7328], ["Se", "2n", 0.2537, 0.5, 0.2652]], "relaxed_in": "r²SCAN+rVV10", "starting_structure": "a calculated one from the Alexandria database"}, "ground_state": {"method": "r²SCAN+rVV10", "program": "dft", "energy_above_hull_meV_per_atom": 12, "magnetic_order": "none"}, "notes_on_the_results": {"notes": ["Every transition is moved up by 0.29 eV, which makes the least direct gap 1.94 eV, as in HSE06. The band gap in HSE06 is 1.71 eV, and without phonons nothing is absorbed between the two.", "The transition across r²SCAN+rVV10's least direct gap, at the zone-boundary point k = (0.5, 0, 0), is allowed: its Kane energy 2|p|²/m is 1.56 eV, as a mean over polarisations.", "Some polarisation reaches 1 per μm at 1.96 eV, and at 2.56 eV all of them do, a spread of 0.59 eV. The first polarisation lies nearly perpendicular to the bc plane and the last along b, 90° apart.", "Up to 9 eV, the mean ε₂, smoothed by 0.1 eV, has a peak of 13 at 3.6 eV.", "Light of 589 nm lies above the direct gap, so the index there is the real part of a complex one, which we haven't tested and which can change fast with the wavelength. The mean index rises by 0.6567 from 656 to 486 nm, for an Abbe number of 3.6, which doesn't count, since the crystal absorbs at or near those wavelengths.", "Sunlight (AM1.5G) offers 22.2 mA/cm² above the band gap of 1.71 eV, of which a film 500 nm thick on a mirror, with no reflection at its front, absorbs 12.9 by direct transitions. With only the radiative loss of a perfect absorber with that gap, a film's efficiency would be 16.6%.", "Spin–orbit coupling, which is left out, narrows the least direct gap by 0.07 eV, and may move the onsets by as much."]}, "run_times": {"this_property": ["HSE06 single point with band energies (8 atoms, 80 k-points, bands at 4 k-points): 25 s on 16 vCPUs (Intel Xeon).", "r²SCAN+rVV10 single point with independent-particle optics (8 atoms, 80 k-points, 97 bands, k·p interpolation between the k-points): 53 s on 4 vCPUs (Intel Xeon).", "r²SCAN+rVV10 single point with independent-particle optics (8 atoms, 80 k-points, 1 k-point for the optics, 20 empty bands): 28 s on 4 vCPUs (Intel Xeon).", "Together these used 12 vCPU-minutes."]}}